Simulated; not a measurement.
{"formula": "ZnGeSe2", "space_group": "P3m1", "property": "orbital make-up of the electronic states", "method": {"name": "r²SCAN+rVV10, with Löwdin's projections of the states", "program": "our DFT code", "known_error": "In our tests on 61 crystals, our DFT code and VASP agreed within 0.05 eV on a centre and 1 point on a share nine times in ten, but another choice of orbitals often changes a share by 10 to 60% of itself, and typically moves a centre by 0.1 eV, or by 0.3 for an early metal's d and 0.7 for a metal's p."}, "notes": ["Our DFT code projects the states on free atoms' orbitals, made orthogonal by Löwdin's method, and our own script averages over energy, so counts and shares are approximate.", "A shell's centre is the mean energy of the middle 80% of its filled states, over all its element's atoms, and its marks are the means around their 10% and 90% points. Its count includes its share of the bonds, so a formally empty shell has one too.", "In our tests against measurement (in arXiv:1505.05245 and arXiv:2007.11150), r²SCAN put the d states of Zn and Cd 1.6 to 3.2 eV too high.", "Energies are from the valence-band top, and states are counted down to −17 eV. A shell may have gaps between its marks, so its centre is a mean and needn't be a level. Weight in a distant band can pull a mark far out, and the centre too.", "The shares of the highest filled and the lowest empty state are means over any states that are degenerate with them. Those within 0.3 eV can differ, since a flatter band nearby can outweigh that state.", "The rest of the states lies in shells that aren't named, such as most elements' outer s, or in no orbital, as between the atoms. Most metals' empty p shells aren't projected on, so their neighbours' counts and shares take in part of that weight.", "These states are calculated without spin–orbit coupling, which would split Se 4p.", "The remaining notes are on the crystal's structure and ground state.", "The gap in r²SCAN+rVV10 is typically 20 to 30% too narrow, by our tests."], "values": {"filled_shells": {"Zn 3d": {"electrons_per_atom": 10.0, "centre_eV": -7.05, "lower_mark_eV": -7.3, "upper_mark_eV": -6.6}, "Ge 4s": {"electrons_per_atom": 1.9, "centre_eV": -6.9, "lower_mark_eV": -10.5, "upper_mark_eV": -0.9}, "Ge 4p": {"electrons_per_atom": 1.9, "centre_eV": null, "lower_mark_eV": null, "upper_mark_eV": -1.6}, "Se 4p": {"electrons_per_atom": 4.8, "centre_eV": -3.15, "lower_mark_eV": -6.7, "upper_mark_eV": -1.1}}, "shares_within_0.3_eV_of_the_valence_band_top_percent": {"Se 4p": 68, "Ge 4s": 22, "Ge 4p": 3, "Zn 3d": 2, "the rest": 4}, "shares_within_0.3_eV_of_the_conduction_band_bottom_percent": {"Ge 4p": 53, "Se 4p": 12, "Ge 4s": 2, "the rest": 34}, "shares_of_the_highest_filled_state_percent": {"Se 4p": 69, "Ge 4s": 24, "Zn 3d": 1, "Ge 4p": 1, "the rest": 4}, "shares_of_the_lowest_empty_state_percent": {"Ge 4p": 47, "Se 4p": 13, "Ge 4s": 3, "the rest": 37}}, "structure": {"cell": {"a": 3.956, "c": 6.824}, "sites": [["Zn", "1a", 0, 0, 0], ["Ge", "1b", "1/3", "2/3", 0.4452], ["Se", "1a", 0, 0, 0.6378], ["Se", "1c", "2/3", "1/3", 0.1261]], "relaxed_in": "r²SCAN+rVV10", "starting_structure": "a calculated one from the Alexandria database"}, "ground_state": {"method": "r²SCAN+rVV10", "program": "our DFT code", "energy_above_hull_meV_per_atom": 82, "magnetic_order": "none"}, "notes_on_the_results": {"notes": ["Part of Ge 4p lies far down, among the s bands, which pull its lower mark down to −12.7 eV, and can pull its centre too, which comes out at −4.39 eV, so neither is given as a value."]}, "run_times": {"this_property": ["Our DFT code, r²SCAN+rVV10 single point with density of states (4 atoms, 256 k-points, 2,048-point k-mesh for the density of states): 30 s on 4 vCPUs (AMD EPYC)."]}}